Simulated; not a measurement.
{"formula": "KCaAsO4", "space_group": "Cmcm", "property": "spin–orbit splittings at the band edges", "method": {"name": "r²SCAN with spin–orbit coupling", "program": "dft", "known_error": "In our tests on 11 semiconductors with no atom heavier than tellurium, r²SCAN's split-off energies were typically 5% under the measured ones (in Carrier and Wei, arXiv:cond-mat/0403409), while its gaps are usually too narrow, and its spin splittings have had only one test against measurement (Sakano et al., arXiv:1205.3005)."}, "notes": ["The bands, and so the gap, were made self-consistent with spin–orbit coupling, with no atom moved.", "The crystal has an inversion, which with time reversal keeps every level twofold, so no band's spins are split.", "Coordinates of k are in the reciprocal axes of the conventional cell.", "The remaining notes are on the crystal's structure and ground state.", "The gap in r²SCAN is typically 20 to 30% too narrow, by our tests."], "caution": "The crystal's structure or ground state is in some doubt; see the notes after the results.", "structure": {"cell": {"a": 5.773, "b": 9.569, "c": 7.594}, "sites": [["K", "4c", 0, 0.3158, 0.25], ["Ca", "4a", 0, 0, 0], ["As", "4c", 0, 0.6638, 0.25], ["O", "8f", 0, 0.2313, 0.5734], ["O", "8g", 0.24, 0.5583, 0.25]], "relaxed_in": "r²SCAN", "starting_structure": "a calculated one from the Open Quantum Materials Database"}, "values": {"r²SCAN_gap_without_the_coupling_eV": 4.6, "r²SCAN_gap_with_the_coupling_eV": 4.6, "valence_top_at": "near k = (0.17, 1, 0)", "conduction_bottom_at": "Γ", "valence_spin_splitting_meV": 0, "valence_spin_splitting_coefficient_α_eV_Å": 0, "conduction_spin_splitting_meV": 0, "conduction_spin_splitting_coefficient_α_eV_Å": 0}, "ground_state": {"method": "r²SCAN", "program": "dft", "energy_above_hull_meV_per_atom": 8, "magnetic_order": "none"}, "notes_on_the_results": {"notes": ["Without the coupling, neither edge is a threefold level that lies clear of the other bands, so no split-off energy is given.", "The remaining notes are on the crystal's structure and ground state.", "The crystal lies 8 meV per atom above another structure of this formula, one built by analogy with a form of NaCaAsO₄, in space group Pnma."]}, "run_times": {"this_property": ["r²SCAN+SOC single point with band energies (14 atoms, 48 k-points, with a search for the band edges over many further k-points): 9 s on 16 vCPUs (Intel Xeon)."]}}